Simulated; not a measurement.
{"formula": "KRhP", "space_group": "P4/nmm", "property": "Bader charges", "method": {"name": "r²SCAN+rVV10, with Bader's analysis of the density", "program": "our DFT code", "known_error": "In our tests on over 100 crystals, our DFT code's and VASP's mean charges of an element differed by 0.01 e in the median, and by about 0.3 e at most, in perchlorates, where our DFT code's match a calculation with all the electrons."}, "notes": ["A Bader charge is not an oxidation state: in a salt it's usually smaller, and in an alloy it also counts how the atoms share the space.", "Our own script averages the atoms' charges, and gives any maximum of the density on a bond between two like atoms of a non-metal or metalloid to those atoms.", "Electrons between the atoms, as in an electride, count as an atom's unless the density has a maximum there."], "values": {"mean_charges_e": {"K": 0.6, "Rh": -0.15, "P": -0.41}, "mean_basin_volumes_Å3": {"K": 34.2, "Rh": 17.1, "P": 25.6}, "electrons_outside_the_atoms_per_formula_unit": 0.04}, "structure": {"origin_choice": 2, "cell": {"a": 3.906, "c": 10.423}, "sites": [["K", "2c", 0.25, 0.25, 0.294], ["Rh", "2a", 0.75, 0.25, 0], ["P", "2c", 0.25, 0.25, 0.8773]], "relaxed_in": "r²SCAN+rVV10", "starting_structure": "a calculated one, made by putting other elements into a structure from the Materials Project or the Crystallography Open Database and relaxing it with the learned potential PET-OMat"}, "ground_state": {"method": "r²SCAN+rVV10", "program": "our DFT code", "energy_above_hull_meV_per_atom": 0, "magnetic_order": "none"}, "repeats": [{"of": "Bader's analysis", "report": ["The program critic2 divided VASP's r²SCAN+rVV10 density of our DFT code's structure among the atoms by Bader's method.", "Bader charges, in e, as each element's mean: K +0.61, Rh −0.18 and P −0.38.", "The density has maxima away from the nuclei, whose 0.05 electrons per formula unit belong to no atom."]}], "notes_on_the_results": {"notes": ["The density has maxima away from the nuclei, whose 0.04 electrons per formula unit belong to no atom.", "The basins leave out 3% of the cell, where the density is under 0.001 electrons per bohr³ or belongs to no atom."]}, "run_times": {"this_property": ["Our DFT code, r²SCAN+rVV10 single point with Bader charges (6 atoms, 588 k-points): 10 s on 4 vCPUs (AMD EPYC)."]}}